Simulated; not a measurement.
{"formula": "LaRu2Sb2", "space_group": "P4/nmm", "property": "plasma frequency and Fermi velocity", "method": {"name": "r²SCAN", "program": "The DFT code and BoltzTraP2 26.3.1", "known_error": "In our tests on 28 metals, its plasma frequencies missed the measured ones by 13% in the median and were mostly too high, most of all in the magnets Fe and FeSn, at 1.7 and 2.6 times the measured."}, "notes": ["BoltzTraP2 interpolated the bands from 252 irreducible k-points. The sums over the Fermi surface are at 300 K, without spin–orbit coupling. The plasma frequency is Drude's, unscreened. All electrons are taken to have one mean free path λ, which isn't calculated. Correlations that make electrons heavier are left out."], "structure": {"origin_choice": 2, "cell": {"a": 4.569, "c": 10.368}, "sites": [["La", "2c", 0.25, 0.25, 0.2491], ["Ru", "2a", 0.75, 0.25, 0], ["Ru", "2c", 0.25, 0.25, 0.624], ["Sb", "2b", 0.75, 0.25, 0.5], ["Sb", "2c", 0.25, 0.25, 0.8732]], "relaxed_in": "r²SCAN", "starting_structure": "a calculated one from the Open Quantum Materials Database"}, "values": {"plasma_frequency_eV": 3.54, "rms_fermi_velocity_1e5_m_per_s": 4.09, "resistivity_times_mean_free_path_1e-16_ohm_m2": 17.3, "lowest_plasma_frequency_eV": 1.81, "highest_plasma_frequency_eV": 4.15, "resistivity_times_mean_free_path_along_best_axis_1e-16_ohm_m2": 13.0, "resistivity_times_mean_free_path_along_worst_axis_1e-16_ohm_m2": 53.6}, "ground_state": {"method": "r²SCAN", "program": "dft", "energy_above_hull_meV_per_atom": 93, "magnetic_order": "none"}, "notes_on_the_results": {"notes": ["The plasma frequency is 4.15 eV in the ab plane and 1.81 along c, with a root mean square of 3.54. On their own k-mesh, these sums have 0.62 states per eV and atom at the Fermi level.", "The resistivity times λ is 13.0 × 10⁻¹⁶ Ω m² in the ab plane and 53.6 along c, with a harmonic mean of 17.3."]}, "run_times": {"this_property": ["r²SCAN single point with band energies (10 atoms, 196 k-points, bands at 50 k-points): 18 s on 4 vCPUs (AMD EPYC).", "r²SCAN single point with band energies, 4 runs (10 atoms, 196 k-points): from 10 s (bands at 105 k-points) to 20 s (bands at 320 k-points) on 16 vCPUs (AMD EPYC), summing to 57 s.", "BoltzTraP2, band interpolation and Boltzmann transport, 3 runs (10 atoms, 7 bands): from 4 s (50 irreducible k-points) to 5 s (252 irreducible k-points) on 4 vCPUs (AMD EPYC), summing to 14 s.", "Together these used 17 vCPU-minutes."]}}